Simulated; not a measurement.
{"formula": "Ba2SrWO6", "space_group": "I4/m", "property": "surface energy and band edges", "of": {"face": "(1 0 1)", "termination": "half a plane of Sr, with O at 1.12 Å beneath it as cut"}, "method": {"name": "r²SCAN on a slab, with HSE06 for the band edges that are marked so", "program": "dft", "known_error": "In our tests on ten faces, ionisation energies were on average 0.4 eV off in HSE06 and 0.8 in r²SCAN, and up to 1.1 and 1.7 too low (MgO), and seven faces' affinities 0.3 and 0.4 eV off on average, and up to 0.9 and 1.2; the surface energy is untested."}, "notes": ["The cut leaves half of one plane on each side, and a face that ends in a whole plane can have very different values.", "The slab is bare and stoichiometric. A learned potential (PET-OMat) chose its cut and starting positions, from which r²SCAN relaxed it, with its middle held. A reconstruction may have been missed.", "The values leave out spin–orbit coupling.", "The remaining notes are on the crystal's structure and ground state.", "In a wide-gap oxide of Ti, V, Nb, Ta, Mo or W, the gap in r²SCAN is typically 0 to 15% below the measured edge of absorption, by our tests."], "caution": "Some of these results are doubtful; see the notes after them.", "structure": {"cell": {"a": 6.028, "c": 8.701}, "sites": [["Ba", "4d", 0, 0.5, 0.25], ["Sr", "2a", 0, 0, 0], ["W", "2b", 0, 0, 0.5], ["O", "4e", 0, 0, 0.2779], ["O", "8h", 0.227, 0.3337, 0]], "relaxed_in": "r²SCAN", "starting_structure": "a calculated one from the Open Quantum Materials Database", "slab": {"atoms": 100, "thickness_A": 24.8, "surface_cell": {"a": 6.09, "b": 10.48, "gamma": 90.7}}}, "values": {"surface_energy_J_per_m2": 1.02, "ionisation_energy_eV": 3.26, "electron_affinity_eV": -0.13, "ionisation_energy_hse06_eV": 3.93, "electron_affinity_hse06_eV": -0.47, "tensile_surface_stress_averaged_over_directions_N_per_m": 0.9, "outer_atoms_move_out_from_slab_middle_A": {"Sr": -0.16}}, "ground_state": {"method": "r²SCAN", "program": "dft", "energy_above_hull_meV_per_atom": 0, "magnetic_order": "none"}, "notes_on_the_results": {"notes": ["The slab's lowest empty level lies 0.8 eV below the crystal's conduction band. It isn't counted as a state of the face, since it is bound by under 0.7 eV, if at all, and so probably spreads into the vacuum.", "The surface stress isn't converged with thickness: a thinner slab gives 1.2 N/m.", "The cut breaks 12.5 Ba–O (2.76 to 3.02 Å) and 9.4 Sr–O (2.42 to 2.43 Å) bonds per nm², besides 6.3 Ba–O (3.39 Å) contacts, for the two new faces together."]}, "run_times": {"this_property": ["The learned potential PET-OMat, first guess at the structure, which DFT may not use (10 atoms): 10 s on 4 vCPUs (AMD EPYC).", "The learned potential PET-OMat, screening and relaxations of candidate slabs, 4 runs (at most 128 atoms): from 97 s (1 face) to 18 min (13 faces) on 16 vCPUs, summing to 26 min.", "r²SCAN relaxation in a fixed cell, 6 runs (cell with vacuum): from 31 s (30 atoms, 9 k-points, 7 steps) to 1.9 min (100 atoms, 6 k-points, 8 steps) on 16 vCPUs, summing to 6.4 min.", "r²SCAN single point, 8 runs (cell with vacuum): from 13 s (30 atoms, 16 k-points) to 93 s (50 atoms, 16 k-points) on 16 vCPUs, summing to 6.0 min.", "r²SCAN single point, 5 runs: from 15 s (10 atoms, 96 k-points) to 50 s (40 atoms, 4 k-points, cell with vacuum) on 4 vCPUs (Intel Xeon), summing to 2.2 min.", "r²SCAN single point with band energies, 3 runs (cell with vacuum): from 36 s (60 atoms, 12 k-points, bands at 16 k-points) to 3.0 min (100 atoms, 8 k-points, bands at 17 k-points) on 16 vCPUs, summing to 5.2 min.", "r²SCAN single point with band energies, 2 runs (10 atoms, bands at 1 k-point): 6 s (3×3×3 k-mesh) and 7 s (4×4×4 k-mesh) on 4 vCPUs (Intel Xeon).", "HSE06 single point with band energies (10 atoms, 3×3×3 k-mesh, bands at 5 k-points): 15 s on 16 vCPUs (Intel Xeon).", "HSE06 single point, 3 runs (4 k-points, cell with vacuum): from 17 s (30 atoms) to 85 s (60 atoms) on 16 vCPUs, summing to 2.3 min.", "Together these used 12 vCPU-hours.", "These runs were for 3 cuts of its faces together."]}}